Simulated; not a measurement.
{"formula": "Y2Cu4GaAl3", "space_group": "P-4m2", "property": "relaxed structure and formation energy", "method": {"name": "r²SCAN", "program": "dft", "known_error": "On alloys and other crystals with few anions or none in our tests, it missed measured formation enthalpies by 0.05 eV per atom and volumes by 1.5% on average. Its competing phases and elements may have used any of our builds. Put on one zero, their energies agreed within 0.13 meV per atom in nine of ten, but about one magnetic run in fifty ended in another state."}, "notes": ["A learned potential took the relaxation's first steps, and DFT finished it. No distortion of lower symmetry was looked for, except any that an order of spins or orbitals brings, so the crystal may be unstable against one.", "The hull is built from a list of measured and predicted phases of these elements, in the same method. Most of those were relaxed by a learned potential and then loosely by DFT, which in a few left the potential's cell as it was.", "In our tests the cohesive energies of 22 transition metals missed by 0.4 eV per atom on average, and a compound carries its elements' errors in proportion.", "The states at the Fermi level are averaged over about 0.1 eV.", "A label such as Cu1 counts that element's sites, in the structure's order.", "The formation energy is relative to hcp Y (ferromagnetic in r²SCAN, unlike the real metal; the moments lower that metal by about 40 meV per Y atom), fcc Cu, α-Ga and fcc Al.", "Our list of phases has no other structure of this formula, so none was compared."], "structure": {"cell": {"a": 4.112, "c": 10.056}, "sites": [["Y", "2g", 0, 0.5, 0.2486], ["Cu", "1a", 0, 0, 0], ["Cu", "1b", 0.5, 0.5, 0], ["Cu", "2g", 0, 0.5, 0.6346], ["Ga", "1c", 0.5, 0.5, 0.5], ["Al", "1d", 0, 0, 0.5], ["Al", "2g", 0, 0.5, 0.8727]], "relaxed_in": "r²SCAN", "before_relaxation": {"source": "a calculated one from the Alexandria database", "space_group": "P-4m2", "cell": {"a": 4.133, "c": 10.168}, "sites": [["Y", "2g", 0, 0.5, 0.2476], ["Cu", "1a", 0, 0, 0], ["Cu", "1b", 0.5, 0.5, 0], ["Cu", "2g", 0, 0.5, 0.6355], ["Ga", "1c", 0.5, 0.5, 0.5], ["Al", "1d", 0, 0, 0.5], ["Al", "2g", 0, 0.5, 0.8713]]}}, "values": {"formation_energy_eV_per_atom": -0.446, "energy_above_hull_meV_per_atom": 60, "cohesive_energy_eV_per_atom": 4.19, "band_gap_eV": 0.0, "states_at_fermi_level_per_eV_per_atom": 0.45, "unenhanced_sommerfeld_coefficient_mJ_per_K2_per_mol_of_atoms": 1.07, "density_g_per_cm3": 5.69, "volume_Å3_per_atom": 17.01, "magnetic_order": "none", "dimensions_of_bonding": 3, "is_polar": false, "nearest_neighbours_Å": {"Cu–Al": 2.39, "Cu–Ga": 2.46, "Y–Cu": 3.14}, "neighbours": {"Y": "8 Cu (4 at 3.14 and 4 at 3.24 Å), 6 Al (4 at 3.15 and 2 at 3.26 Å) and 2 Ga at 3.26 Å", "Cu1 and Cu2": "4 Al at 2.42 Å, 4 Cu at 2.91 Å and 4 Y at 3.24 Å [distorted cuboctahedron]", "Cu3": "3 Al (1 at 2.39 and 2 at 2.46 Å), 2 Ga at 2.46 Å and 4 Y at 3.14 Å", "Ga": "4 Cu at 2.46 Å, 4 Al at 2.91 Å and 4 Y at 3.26 Å [distorted cuboctahedron]", "Al1": "4 Cu at 2.46 Å, 4 Ga at 2.91 Å and 4 Y at 3.26 Å [distorted cuboctahedron]", "Al2": "5 Cu (1 at 2.39 and 4 at 2.42 Å) and 4 Y at 3.15 Å"}, "shortest_distances_of_other_pairs_Å": {"Al–Al": 3.87}, "lowest_mixture_of_other_formulas": [{"formula": "YCu3Al2", "space_group": "Cmmm", "share_of_atoms": 0.7, "formation_energy_eV_per_atom": -0.445, "structure_is_by_analogy": true}, {"formula": "YGa2", "space_group": "P6/mmm", "share_of_atoms": 0.125, "formation_energy_eV_per_atom": -0.773, "structure_is_from": "the Materials Project"}, {"formula": "Y2Cu5Al5", "space_group": "Pmmm", "share_of_atoms": 0.1, "formation_energy_eV_per_atom": -0.481, "structure_is_from": "Alexandria"}, {"formula": "Y3CuGa2Al3", "space_group": "P-62m", "share_of_atoms": 0.075, "formation_energy_eV_per_atom": -0.664, "structure_is_by_analogy": true}], "energy_above_that_mixture_meV_per_atom": 60}, "notes_on_the_results": {"notes": ["No lower state came from starting with parallel or opposed spins."]}, "run_times": {"relaxation_and_ground_state": ["The learned potential PET-MAD, first guess at the structure, which DFT may not use (10 atoms): 9 s on 4 vCPUs (AMD EPYC).", "r²SCAN single point, 10 runs: from 10 s (10 atoms, 196 k-points, light settings) to 45 s (20 atoms, 98 k-points, spin-polarised, light settings) on 4 vCPUs (AMD EPYC), summing to 3.8 min.", "r²SCAN single point, 2 runs (20 atoms, 108 k-points, spin-polarised, light settings): 22 to 25 s each on 16 vCPUs (AMD EPYC).", "r²SCAN relaxation, 2 runs (10 atoms): 13 s (256 k-points, 6 steps) and 15 s (576 k-points, 5 steps) on 16 vCPUs (AMD EPYC).", "r²SCAN single point with band energies (10 atoms, 256 k-points, bands at 148 k-points): 13 s on 16 vCPUs (AMD EPYC).", "Together these used 39 vCPU-minutes."]}}